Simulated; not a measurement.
{"formula": "FrLi2Bi", "space_group": "Pmmn", "property": "Bader charges", "method": {"name": "r²SCAN+rVV10, with Bader's analysis of the density", "program": "our DFT code", "known_error": "In our tests on over 100 crystals, our DFT code's and VASP's mean charges of an element differed by 0.01 e in the median, and by about 0.3 e at most, in perchlorates, where our DFT code's match a calculation with all the electrons."}, "notes": ["A Bader charge is not an oxidation state: in a salt it's usually smaller, and in an alloy it also counts how the atoms share the space.", "Our own script averages the atoms' charges, and gives any maximum of the density on a bond between two like atoms of a non-metal or metalloid to those atoms.", "The values leave out spin–orbit coupling.", "The remaining notes are on the crystal's structure and ground state.", "Nearly all the compounds of Fr from which the hull is built are copies of like elements' compounds, so a missing competing phase is likelier than usual.", "The ground state's two gaps alone don't show whether spin–orbit coupling has inverted the bands.", "Without spin–orbit coupling, the gap in r²SCAN+rVV10 of a compound of Pb, Bi or Po can be far wider than the real one, as it is in PbTe and Bi₂Te₃.", "With spin–orbit coupling a gap in r²SCAN+rVV10 is usually too narrow, unless the bands are inverted, so it needn't be nearer the real one than the gap without."], "values": {"mean_charges_e": {"Fr": 0.64, "Li": 0.85, "Bi": -2.35}, "mean_basin_volumes_Å3": {"Fr": 51.4, "Li": 4.6, "Bi": 74.6}}, "structure": {"origin_choice": 2, "cell": {"a": 4.899, "b": 7.618, "c": 7.24}, "sites": [["Fr", "2a", 0.25, 0.25, 0.0997], ["Li", "4e", 0.25, 0.0632, 0.5781], ["Bi", "2b", 0.25, 0.75, 0.3586]], "relaxed_in": "r²SCAN+rVV10", "starting_structure": "a guess, made by putting other elements into another crystal's structure, with its cell estimated from like compounds, by learned potentials and a fit to DFT's volumes"}, "ground_state": {"method": "r²SCAN+rVV10", "program": "our DFT code", "energy_above_hull_meV_per_atom": 0, "magnetic_order": "none"}, "run_times": {"this_property": ["Our DFT code, r²SCAN+rVV10 single point with Bader charges (8 atoms, 144 k-points): 59 s on 4 vCPUs (Intel Xeon)."]}}